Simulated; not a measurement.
{"formula": "ZrSe2", "space_group": "P-3m1", "property": "relaxed structure and ground state", "method": {"name": "r²SCAN", "program": "VASP 6.6.1", "in_general": "The crystal is relaxed with density functional theory in VASP, a plane-wave PAW code, using r²SCAN, a meta-GGA functional, with spin. DFT starts from a learned potential's guess (PET-MAD or PET-OMat) where that lies near the starting structure, and from the starting structure too where the guess goes far. A few collinear magnetic orders are tried wherever a moment survives, and the relaxation keeps the starting symmetry unless such an order lowers it. All this is at 0 K, for perfectly ordered crystals, without zero-point energy, spin–orbit coupling, a Hubbard U or long-range dispersion forces. VASP gives the energies, forces and stresses, and our own optimiser moves the atoms and the cell, with the stress corrected for the finite cutoff."}, "structure": {"cell": {"a": 3.808, "c": 6.418}, "sites": [["Zr", "1a", 0, 0, 0], ["Se", "2d", "1/3", "2/3", 0.2435]], "relaxed_in": "r²SCAN", "starting_structure": "a calculated one from the Materials Project", "before_relaxation": {"space_group": "P-3m1", "cell": {"a": 3.811, "c": 6.4}, "sites": [["Zr", "1a", 0, 0, 0], ["Se", "2d", "1/3", "2/3", 0.2441]]}}, "values": {"volume_Å3_per_atom": 26.87, "density_g_per_cm3": 5.13, "formation_energy_eV_per_atom": -1.578, "cohesive_energy_eV_per_atom": 5.16, "band_gap_eV": 0.76, "least_direct_gap_eV": 1.43, "magnetic_order": "none"}, "notes_on_the_results": {"notes": ["Relaxed ZrSe₂: space group P-3m1, 3 atoms in the primitive cell, 26.87 Å³ per atom, 5.13 g/cm³", "Neighbours: Zr has 6 Se at 2.70 Å [ZrSe₆ octahedron]. Se has 3 Zr at 2.70 Å. The shortest Zr–Zr distance is 3.81 Å.", "The strongest bonds, judged by their lengths, form layers, and the shortest contact between those is Se–Se at 3.96 Å.", "Formation energy: −1.578 eV per atom, from ω-Zr (space group P6/mmm, lower in r²SCAN than its usual form) and trigonal Se (space group P3_121).", "Magnetism: no moments survive from a start with parallel spins.", "Band gap (r²SCAN): 0.76 eV, indirect, from Γ to L. The least direct gap is 1.43 eV, at Γ."]}, "run_times": {"this_calculation": ["VASP, r²SCAN single point, 2 runs (3 atoms): 20 s (75 k-points, spin-polarised, light settings) and 21 s (288 k-points) on 4 vCPUs (AMD EPYC).", "The learned potential PET-OMat, finite-difference Hessian to precondition DFT's relaxation, 2 runs (3 atoms): 11 s each on 4 vCPUs (AMD EPYC).", "VASP, r²SCAN relaxation, 2 runs (3 atoms): 70 s (144 k-points, 4 steps) and 1.7 min (288 k-points, 3 steps) on 4 vCPUs (AMD EPYC).", "VASP, r²SCAN single point with band energies (3 atoms, 288 k-points, bands at 223 k-points): 63 s on 4 vCPUs (AMD EPYC).", "Together these used 20 vCPU-minutes."]}}